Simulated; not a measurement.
{"formula": "GeI2", "space_group": "P-3m1", "property": "the gap and the moments in HISS, a hybrid with two range separations", "method": {"name": "a middle-range hybrid, starting from the crystal as relaxed in r²SCAN+rVV10", "program": "dft", "run_in": "HISS", "in_general": "HISS has exact exchange only at middle range (Lucero et al., 2012). Spin–orbit coupling and zero-point motion are left out. Allowing for those, in our tests it usually beat HSE06 in main-group semiconductors above 1.5 eV (tetrahedral ones mostly within 0.3), copper and silver halides, and wide-gap ionic crystals, though there it stays too narrow. Narrower gaps were too wide, and transition-metal oxides' by up to 3 eV. The DFT code gives the levels and the moments, and our own scripts find the band edges among them.", "caveats": ["Spin–orbit coupling, which is left out, may narrow this gap. In our tests on 207 iodides, pooled over methods from PBE and r²SCAN to hybrids and G₀W₀, it took 0.2 eV off the gap in the median, and up to 0.5.", "The authors of HISS fitted its three parameters partly to the band gaps of a small set of solids, and this crystal may have been among them."]}, "notes": ["The DFT code calculated the crystal as relaxed in r²SCAN+rVV10, with no atom moved, in HISS, which has exact exchange only at middle range, on PBE: at most 36%, where two electrons are 0.8 Å apart, and none where they meet or are far apart."], "structure": {"cell": {"a": 4.223, "c": 6.895}, "sites": [["Ge", "1a", 0, 0, 0], ["I", "2d", "1/3", "2/3", 0.2534]], "relaxed_in": "r²SCAN+rVV10", "starting_structure": "a calculated one from the Materials Cloud three-dimensional crystals database, as copied in the data set Massive Atomic Diversity"}, "values": {"band_gap_by_HISS_in_eV": 2.86, "excess_of_the_least_direct_gap_over_the_band_gap_by_HISS_in_eV": 0.03}, "notes_on_the_results": {"notes": ["Band gap (HISS): 2.86 eV, indirect, from a point near k = (0.1, 0, 0.42) to A. At their nearest, the two edges' k-points lie 0.19 Å⁻¹ apart. The least direct gap is 2.89 eV, at A. Spin–orbit coupling, which is left out, may narrow this gap. In our tests on 207 iodides, pooled over methods from PBE and r²SCAN to hybrids and G₀W₀, it took 0.2 eV off the gap in the median, and up to 0.5. r²SCAN+rVV10's own gap is 2.19 eV, and its least direct gap is 2.21 eV. Here k is in the reciprocal axes of the conventional cell."]}, "run_times": {"this_calculation": ["HISS single point with band energies (3 atoms, 144 k-points, bands at 3 k-points): 20 s on 16 vCPUs (AMD EPYC)."]}}